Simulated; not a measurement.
{"formula": "CuPO3", "space_group": "Pbcm", "property": "refractive index and optical absorption", "method": {"name": "r²SCAN+rVV10 by independent particles, moved to HSE06's gap, without excitons, local fields, phonons or spin–orbit coupling", "program": "dft", "known_error": "In our tests on 54 crystals with direct gaps over 1.2 eV, it missed the refractive index measured below the gap by 3% on average, while Abbe numbers were about a quarter too high, and absorption near the edge was often only half the measured."}, "notes": ["Local fields would lower the index and the absorption most for light polarised perpendicular to its layers. In our tests on four layered semiconductors, that index less the one within the layers was 0.2 to 0.6 too high, so a large birefringence may be half the real one, and a small one many times too small or of the wrong sign.", "The onsets share the error of HSE06's gap. In our tests on 80 compounds of Cu or Ag, HSE06 missed the measured gap by 0.35 eV on average, and was usually too narrow.", "The remaining notes are on the crystal's structure and ground state.", "r²SCAN binds monovalent Cu in oxides too weakly against divalent Cu and the metal, by about 0.1 eV for each Cu atom in our test against measurement. So it makes Cu₂O unstable against CuO and Cu, though the real one is stable.", "r²SCAN+rVV10 puts Cu's and Ag's filled d levels too high, so such a compound's gap is typically 0.8 to 1.5 eV too narrow, and can close."], "values": {"refractive_index_at_long_wavelengths": 1.76, "electronic_permittivity": 3.11, "refractive_index_at_589_nm": 1.8, "refractive_index_at_589_nm_by_polarisation": {"along a": 1.74, "along b": 1.78, "along c": 1.87}, "birefringence_at_long_wavelengths": 0.107, "birefringence_at_589_nm": 0.129, "abbe_number": 30, "onset_of_direct_absorption_at_1_per_μm_eV": 4.1, "onset_above_band_gap_eV": 0.73, "onset_of_direct_absorption_at_10_per_μm_eV": 5.06, "direct_absorption_at_589_nm_per_μm": 0, "efficiency_of_an_ideal_solar_cell_0.5_μm_thick_by_direct_absorption_percent": 0.1}, "structure": {"cell": {"a": 5.041, "b": 9.795, "c": 5.123}, "sites": [["Cu", "4d", 0.0656, 0.0514, 0.25], ["P", "4d", 0.3929, 0.7896, 0.25], ["O", "4c", 0.4241, 0.25, 0], ["O", "4d", 0.158, 0.6984, 0.25], ["O", "4d", 0.3577, 0.9405, 0.25]], "relaxed_in": "r²SCAN+rVV10", "starting_structure": "a calculated one from the Alexandria database"}, "ground_state": {"method": "r²SCAN+rVV10", "program": "dft", "energy_above_hull_meV_per_atom": 154, "magnetic_order": "none"}, "notes_on_the_results": {"notes": ["Every transition is moved up by 1.37 eV, which makes the least direct gap 3.37 eV, as in HSE06. That is also its band gap.", "The transition across r²SCAN+rVV10's least direct gap, at Γ, is forbidden or nearly so: its Kane energy 2|p|²/m is under 0.01 eV. No transition at that point up to 3.0 eV higher has a mean Kane energy of 1 eV.", "Direct absorption that is under 1 per μm, but can still matter in a thick piece, begins at the least direct gap of 3.37 eV.", "Some polarisation reaches 1 per μm at 3.93 eV, and at 4.31 eV all of them do, a spread of 0.38 eV. By axis, it is first reached at 3.93 eV along a, 4.18 eV along b and 4.31 eV along c.", "Up to 10 eV, the mean ε₂, smoothed by 0.1 eV, has a peak of 3.6 at 5.6 eV.", "The remaining notes are on the crystal's structure and ground state.", "The crystal's relaxation began in space group P2_1/c with 20 atoms in the primitive cell, and ended within 0.03 Å of the higher symmetry of space group Pbcm.", "Another structure of this formula, one from the Materials Project in space group R-3, lies 60 meV per atom below the crystal."]}, "run_times": {"this_property": ["HSE06 single point (20 atoms, 48 k-points): 28 s on 16 vCPUs (Intel Xeon).", "r²SCAN+rVV10 single point with independent-particle optics (20 atoms, 64 k-points, 141 bands, k·p interpolation between the k-points): 1.7 min on 4 vCPUs (Intel Xeon).", "r²SCAN+rVV10 single point with independent-particle optics (20 atoms, 64 k-points, 1 k-point for the optics, 28 empty bands): 60 s on 4 vCPUs (Intel Xeon).", "Together these used 18 vCPU-minutes."]}}